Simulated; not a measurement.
{"formula": "Na4Ce3SnS8", "space_group": "R-3m", "property": "orbital make-up of the electronic states", "method": {"name": "r²SCAN, with Löwdin's projections of the states", "program": "our DFT code", "known_error": "In our tests on 61 crystals, our DFT code and VASP agreed within 0.05 eV on a centre and 1 point on a share nine times in ten, but another choice of orbitals often changes a share by 10 to 60% of itself, and typically moves a centre by 0.1 eV, or by 0.3 for an early metal's d and 0.7 for a metal's p."}, "notes": ["Our DFT code projects the states on free atoms' orbitals, made orthogonal by Löwdin's method, and our own script averages over energy, so counts and shares are approximate.", "A shell's centre is the mean energy of the middle 80% of its filled states, over all its element's atoms, and its marks are the means around their 10% and 90% points. Its count includes its share of the bonds, so a formally empty shell has one too.", "Energies are from the Fermi level, and states are counted down to −12 eV, or −17 for Ce 5d, Sn 5s, Sn 5p and S 3p. A shell may have gaps between its marks, so its centre is a mean and needn't be a level. Weight in a distant band can pull a mark far out, and the centre too.", "Densities of states are of both spins, and are converged to about 5%, except beside narrow peaks and in dips. Those at the Fermi level are averaged over about 0.1 eV, so beside a steep edge they take in its tail.", "Most metals' empty p shells aren't projected on, so their neighbours' counts and shares take in part of that weight.", "The d shell of Ce is wide enough to take in part of the neighbours' states, so its weight in the filled states and at the Fermi level can be too high.", "These states are calculated without spin–orbit coupling, which would split Ce 4f and Sn 5p.", "The remaining notes are on the crystal's structure and ground state.", "r²SCAN leaves the 4f electron of trivalent Ce at the Fermi level, which can make an insulator a metal. A partly filled 4f shell has several states in r²SCAN, and a calculation can end in one that is up to 0.1 eV per atom above the lowest.", "r²SCAN can give a metal moments that are too large, or that the real one lacks, and can choose the wrong order."], "caution": "The crystal's structure or ground state is in some doubt; see the notes after the results.", "structure": {"cell": {"a": 8.278, "c": 19.681}, "sites": [["Na", "3a", 0, 0, 0], ["Na", "9e", 0.5, 0, 0], ["Ce", "9d", 0.5, 0, 0.5], ["Sn", "3b", 0, 0, 0.5], ["S", "6c", 0, 0, 0.2451], ["S", "18h", 0.1625, 0.8375, 0.0896]], "relaxed_in": "r²SCAN", "starting_structure": "a calculated one from the Alexandria database"}, "values": {"filled_shells": {"Ce 5d": {"electrons_per_atom": 1.9, "centre_eV": null, "lower_mark_eV": null, "upper_mark_eV": -1.9}, "Ce 4f": {"electrons_per_atom": 1.1, "centre_eV": -0.62, "lower_mark_eV": -2.3, "upper_mark_eV": 0.0}, "Sn 5s": {"electrons_per_atom": 1.9, "centre_eV": -4.88, "lower_mark_eV": -8.3, "upper_mark_eV": -0.2}, "Sn 5p": {"electrons_per_atom": 1.6, "centre_eV": null, "lower_mark_eV": null, "upper_mark_eV": -2.6}, "S 3p": {"electrons_per_atom": 4.8, "centre_eV": -2.56, "lower_mark_eV": -3.7, "upper_mark_eV": -1.7}}, "states_at_the_fermi_level_per_eV_per_atom": null, "mean_states_per_eV_per_atom_in_ranges_from_the_fermi_level": {"−1.5 to 0 eV": 0.17, "−0.3 to 0 eV": 0.64, "0 to 0.3 eV": 0.21, "0 to 1.5 eV": 1.0}, "shares_at_the_fermi_level_percent": {"Ce 4f": 92, "S 3p": 4, "Sn 5s": 2, "Ce 5d": 1}, "states_at_the_fermi_level_per_eV_per_atom_of_its_element": null}, "ground_state": {"method": "r²SCAN", "program": "our DFT code", "energy_above_hull_meV_per_atom": 17, "magnetic_order": "ferrimagnetic", "kind_of_order_is_decided_in_this_method": false}, "notes_on_the_results": {"notes": ["Part of Ce 5d lies far down, among the s bands, which pull its lower mark down to −12.3 eV, and can pull its centre too, which comes out at −4.04 eV, so neither is given as a value.", "Part of Sn 5p lies far down, among the s bands, which pull its lower mark down to −12.1 eV, and can pull its centre too, which comes out at −4.47 eV, so neither is given as a value.", "No value is given for the states at the Fermi level, since the states vary too steeply with energy there for an average to describe them.", "Within 1.5 eV of the Fermi level the density of states, per eV and atom and averaged over about 0.1 eV, is highest (4.50) at +1.45 eV. Unaveraged, it is under 0.002, as in a gap or a very light band, from about +0.04 to +0.74 eV.", "The remaining notes are on the crystal's structure and ground state.", "The magnetic order is undecided, since the lowest states are too close to rank with confidence.", "The magnetic order is in doubt, since the runs that ranked the orders may have filled the orbitals differently.", "The ground state's Fermi level lies less than 0.1 eV below a gap of about 0.7 eV, with 1 hole between them for every 16 atoms."]}, "run_times": {"this_property": ["Our DFT code, r²SCAN single point with density of states (16 atoms, 6×6×6 k-mesh, 10×10×10 k-mesh for the density of states, spin-polarised): 5.5 min on 16 vCPUs (Intel Xeon)."]}}